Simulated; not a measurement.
{"formula": "Nb12O29", "space_group": "C2/m", "property": "vacancy", "of": {"defect": "Nb vacancy", "site": ["Nb", "4i", 0.0669, 0, 0.6016], "charge": 0}, "method": {"name": "r²SCAN supercell, relaxed in a fixed cell", "program": "dft", "known_error": "In 25 pure metals the vacancy's energy was 0.3 eV from the measured one on average and up to 1.1 eV off; no alloy or metallic compound was checked, and of magnetic compounds only two oxides, whose O vacancies were 0.3 and 0.9 eV too high."}, "notes": ["It is in a ferromagnetic supercell of 123 atoms that repeats every 11.4 Å.", "In the compound the chemical potential of Nb is at most its element's, and wherever it is lower, the vacancy costs less by as much.", "An element's sites are numbered in the order in which the structure lists them.", "The remaining notes are on the crystal's structure and ground state.", "Without a U, r²SCAN can turn an insulating oxide or halide with moments into a metal.", "r²SCAN can give a metal moments that are too large, or that the real one lacks, and can choose the wrong order."], "caution": "Some of these results are doubtful; see the notes after them.", "structure": {"cell": {"a": 20.845, "b": 3.812, "c": 15.786, "beta": 113.1}, "sites": [["Nb", "4i", 0.0386, 0, 0.1305], ["Nb", "4i", 0.0669, 0, 0.6016], ["Nb", "4i", 0.1191, 0, 0.4032], ["Nb", "4i", 0.1447, 0, 0.871], ["Nb", "4i", 0.2228, 0, 0.1324], ["Nb", "4i", 0.3011, 0, 0.4002], ["O", "2a", 0, 0, 0], ["O", "4i", 0.031, 0, 0.4385], ["O", "4i", 0.0567, 0, 0.8672], ["O", "4i", 0.0771, 0, 0.2831], ["O", "4i", 0.0992, 0, 0.7235], ["O", "4i", 0.1377, 0, 0.1385], ["O", "4i", 0.1659, 0, 0.5729], ["O", "4i", 0.1895, 0, 0.0013], ["O", "4i", 0.2184, 0, 0.4163], ["O", "4i", 0.249, 0, 0.8586], ["O", "4i", 0.2704, 0, 0.2776], ["O", "4i", 0.3336, 0, 0.1396], ["O", "4i", 0.3664, 0, 0.5563], ["O", "4i", 0.4131, 0, 0.413], ["O", "4i", 0.4547, 0, 0.8508]], "relaxed_in": "r²SCAN", "starting_structure": "a calculated one from the Materials Project"}, "values": {"formation_energy_with_its_atom_put_in_its_element_eV": 3.38, "the_same_with_no_atom_moved_eV": 11.73, "element_as": "bcc Nb (space group Im-3m)", "change_of_net_moment_muB": null}, "ground_state": {"method": "r²SCAN", "program": "dft", "energy_above_hull_meV_per_atom": 0, "magnetic_order": "ferromagnetic", "kind_of_order_is_decided_in_this_method": false}, "notes_on_the_results": {"notes": ["Of the sites that DFT relaxed, the cheapest is Nb2.", "Relaxing moves the nearest atoms: 4 O by 0.03 to 0.27 Å outwards. The distances that shorten by 0.4 Å or more, to under 3.6 Å, are 1 Nb–O from 2.14 to 1.71 Å and 1 Nb–O from 2.38 to 1.93 Å.", "It changes the crystal's net moment by −3.52 μB. The supercell loses most of its net moment, so a lone defect's effect on the moment may be very different.", "A learned potential (PET-OMat) gave DFT its first guesses. It also pushed the atoms around this vacancy to look for other minima, and found two low ones. One of those led DFT to the form that counts. Such a search can miss a still lower one. Also relaxed: Nb2 from its first guess, 0.03 eV higher (its largest move is Nb's 0.40 Å and its shortest new contact is Nb–O at 1.71 Å); Nb6 from a pushed guess, 0.06 eV higher (its largest move is Nb's 2.14 Å and its shortest new contact is Nb–O at 1.96 Å); Nb6 from its first guess, 0.37 eV higher (its largest move is Nb's 0.40 Å and its shortest new contact is Nb–O at 1.70 Å); Nb2 from another pushed guess, 0.39 eV higher; Nb6 from another pushed guess, 0.40 eV higher. Part of that comparison is only on the relaxation's coarser k-points. Further sites were relaxed only with that potential, which puts Nb5, Nb4 and Nb1 higher, though it can misrank them, but can't rule out Nb3.", "The remaining notes are on the crystal's structure and ground state.", "The magnetic order is undecided, since the lowest states are too close to rank with confidence.", "The ground state's Fermi level lies about 0.7 eV above a gap of about 2.2 eV, with 2 electrons between them for every 41 atoms."]}, "run_times": {"this_property": ["Choice of a supercell: 1 s on 16 vCPUs (Intel Xeon).", "The learned potential PET-OMat, relaxations of a supercell with a vacancy (122 atoms, 6 defect positions): 12 min on 16 vCPUs (AMD EPYC).", "r²SCAN relaxation in a fixed cell, 17 runs (12 k-points, spin-polarised): from 4.5 min (122 atoms, 7 steps) to 16 min (123 atoms, 8 steps) on 16 vCPUs (AMD EPYC), summing to 2.1 h.", "r²SCAN single point, 6 runs: from 69 s (122 atoms, 12 k-points) to 13 min (122 atoms, 100 k-points) on 16 vCPUs (AMD EPYC), summing to 36 min.", "r²SCAN single point (41 atoms, 36 k-points, spin-polarised): 3.4 min on 4 vCPUs (AMD EPYC 9R14).", "r²SCAN single point (123 atoms, 100 k-points, spin-polarised): 16 min on 32 vCPUs (AMD EPYC).", "Together these used 55 vCPU-hours.", "Its runs, timed or not, include those on the perfect crystal, but not any shared ones behind its element's energy."]}}